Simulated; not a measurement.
{"formula": "C14H11N3S2", "space_group": "P-1", "property": "electric field gradients and quadrupole couplings", "method": {"name": "r²SCAN+rVV10", "program": "dft", "known_error": "In our tests on 74 crystals, 83 quadrupole couplings of various elements lay typically 10% from the measured ones, and within 25% four times in five, though small ones can be far off."}, "notes": ["The gradients are for atoms at rest. Vzz is the tensor's principal value of largest size. A coupling is the size of eQVzz/h, for the isotope's tabulated quadrupole moment Q (Stone, IAEA, INDC(NDS)-0833, 2021). A site's number counts its element's sites in the structure's order.", "Our tests had no ²H, and no ¹⁴N in a molecule. Where water or a CH₃, NH₃ or NH₄ group turns, a measured coupling is an average, and can be far smaller."], "caution": "Some of these results are doubtful; see the notes after them.", "structure": {"cell": {"a": 7.268, "b": 7.988, "c": 12.041, "alpha": 73.89, "beta": 79.1, "gamma": 64}, "sites": [["C", "2i", 0.0833, 0.3358, 0.307], ["C", "2i", 0.0909, 0.154, 0.335], ["C", "2i", 0.1248, 0.4192, 0.192], ["C", "2i", 0.1585, 0.8654, 0.2564], ["C", "2i", 0.1716, 0.3186, 0.1059], ["C", "2i", 0.176, 0.137, 0.1377], ["C", "2i", 0.2177, 0.991, 0.0741], ["C", "2i", 0.3074, 0.9068, 0.8902], ["C", "2i", 0.3222, 0.7182, 0.9211], ["C", "2i", 0.3466, 0.9863, 0.7713], ["C", "2i", 0.3737, 0.612, 0.8377], ["C", "2i", 0.3866, 0.2657, 0.5855], ["C", "2i", 0.3934, 0.8787, 0.6884], ["C", "2i", 0.4077, 0.6928, 0.7215], ["H", "2i", 0.0472, 0.414, 0.3742], ["H", "2i", 0.0612, 0.0794, 0.4215], ["H", "2i", 0.1206, 0.5619, 0.1721], ["H", "2i", 0.2045, 0.3761, 0.0156], ["H", "2i", 0.2755, 0.2532, 0.5423], ["H", "2i", 0.2958, 0.658, 1.0117], ["H", "2i", 0.3708, 0.4131, 0.5604], ["H", "2i", 0.3914, 0.4649, 0.8619], ["H", "2i", 0.4218, 0.9385, 0.598], ["H", "2i", 0.4503, 0.6085, 0.6566], ["H", "2i", 0.4562, 0.8257, 0.4399], ["N", "2i", 0.1379, 0.0603, 0.2496], ["N", "2i", 0.202, 0.8332, 0.1509], ["N", "2i", 0.2613, 0.0266, 0.9631], ["S", "2i", 0.1302, 0.7283, 0.3843], ["S", "2i", 0.3333, 0.218, 0.7402]], "relaxed_in": "r²SCAN+rVV10", "starting_structure": "a measured one from the Crystallography Open Database"}, "values": {"sites": {"C1": {"Vzz_1e21_V_per_m2": 3.05, "asymmetry": 0.18}, "C2": {"Vzz_1e21_V_per_m2": -3.41, "asymmetry": 0.54}, "C3": {"Vzz_1e21_V_per_m2": 4.47, "asymmetry": 0.19}, "C4": {"Vzz_1e21_V_per_m2": -3.12, "asymmetry": 0.15}, "C5": {"Vzz_1e21_V_per_m2": 2.91, "asymmetry": 0.25}, "C6": {"Vzz_1e21_V_per_m2": -3.04, "asymmetry": 0.64}, "C7": {"Vzz_1e21_V_per_m2": 1.64, "asymmetry": 0.93}, "C8": {"Vzz_1e21_V_per_m2": -1.87, "asymmetry": 0.56}, "C9": {"Vzz_1e21_V_per_m2": 3.02, "asymmetry": 0.26}, "C10": {"Vzz_1e21_V_per_m2": -2.64, "asymmetry": 0.54}, "C11": {"Vzz_1e21_V_per_m2": 2.83, "asymmetry": 0.06}, "C12": {"Vzz_1e21_V_per_m2": 2.25, "asymmetry": 0.07}, "C13": {"Vzz_1e21_V_per_m2": 2.15, "asymmetry": 0.24}, "C14": {"Vzz_1e21_V_per_m2": 3.15, "asymmetry": 0.12}, "H1": {"Vzz_1e21_V_per_m2": 2.86, "asymmetry": 0.04, "isotope": "2H", "quadrupole_coupling_size_MHz": 0.197, "highest_NQR_line_MHz": 0.15}, "H2": {"Vzz_1e21_V_per_m2": 2.81, "asymmetry": 0.05, "isotope": "2H", "quadrupole_coupling_size_MHz": 0.194, "highest_NQR_line_MHz": 0.148}, "H3": {"Vzz_1e21_V_per_m2": 2.66, "asymmetry": 0.05, "isotope": "2H", "quadrupole_coupling_size_MHz": 0.184, "highest_NQR_line_MHz": 0.14}, "H4": {"Vzz_1e21_V_per_m2": 2.89, "asymmetry": 0.04, "isotope": "2H", "quadrupole_coupling_size_MHz": 0.199, "highest_NQR_line_MHz": 0.152}, "H5": {"Vzz_1e21_V_per_m2": 2.76, "asymmetry": 0.01, "isotope": "2H", "quadrupole_coupling_size_MHz": 0.191, "highest_NQR_line_MHz": 0.143}, "H6": {"Vzz_1e21_V_per_m2": 2.85, "asymmetry": 0.05, "isotope": "2H", "quadrupole_coupling_size_MHz": 0.197, "highest_NQR_line_MHz": 0.15}, "H7": {"Vzz_1e21_V_per_m2": 2.8, "asymmetry": 0.04, "isotope": "2H", "quadrupole_coupling_size_MHz": 0.194, "highest_NQR_line_MHz": 0.147}, "H8": {"Vzz_1e21_V_per_m2": 2.87, "asymmetry": 0.07, "isotope": "2H", "quadrupole_coupling_size_MHz": 0.198, "highest_NQR_line_MHz": 0.152}, "H9": {"Vzz_1e21_V_per_m2": 2.96, "asymmetry": 0.08, "isotope": "2H", "quadrupole_coupling_size_MHz": 0.204, "highest_NQR_line_MHz": 0.158}, "H10": {"Vzz_1e21_V_per_m2": 2.89, "asymmetry": 0.07, "isotope": "2H", "quadrupole_coupling_size_MHz": 0.2, "highest_NQR_line_MHz": 0.153}, "H11": {"Vzz_1e21_V_per_m2": 2.79, "asymmetry": 0.03, "isotope": "2H", "quadrupole_coupling_size_MHz": 0.192, "highest_NQR_line_MHz": 0.146}, "N1": {"Vzz_1e21_V_per_m2": -2.08, "asymmetry": 0.32, "Vzz_axis": "at 89° to its shortest bond (to C)", "isotope": "14N", "quadrupole_coupling_size_MHz": 1.03, "highest_NQR_line_MHz": 0.851}, "N2": {"Vzz_1e21_V_per_m2": -7.21, "asymmetry": 0.4, "Vzz_axis": "at 54° to its shortest bond (to C)", "isotope": "14N", "quadrupole_coupling_size_MHz": 3.57, "highest_NQR_line_MHz": 3.03}, "N3": {"Vzz_1e21_V_per_m2": -9.54, "asymmetry": 0.09, "Vzz_axis": "at 62° to its shortest bond (to C)", "isotope": "14N", "quadrupole_coupling_size_MHz": 4.71, "highest_NQR_line_MHz": 3.64}, "S1": {"Vzz_1e21_V_per_m2": -18.9, "asymmetry": 0.91, "isotope": "33S", "quadrupole_coupling_size_MHz": 31.7, "highest_NQR_line_MHz": 17.9}, "S2": {"Vzz_1e21_V_per_m2": -22.2, "asymmetry": 0.83, "isotope": "33S", "quadrupole_coupling_size_MHz": 37.2, "highest_NQR_line_MHz": 20.7}}}, "ground_state": {"method": "r²SCAN+rVV10", "program": "dft", "energy_above_hull_meV_per_atom": 234, "magnetic_order": "none"}, "notes_on_the_results": {"notes": ["By Löwdin's projections, N1's p orbital along the axis of Vzz holds 1.38 electrons, and the two across it 1.21 each on average; N2's p orbital along the axis of Vzz holds 1.56 electrons, and the two across it 1.19 each on average; N3's p orbital along the axis of Vzz holds 1.62 electrons, and the two across it 1.16 each on average. These counts move charge from anions to cations, so they compare only between sites with like neighbours, and to about 0.03 electron. In our tests such counts followed large changes of a gradient, but not always those of about 10%.", "Where the asymmetry is near 1, Vzz's sign and axis say little.", "The remaining notes are on the crystal's structure and ground state.", "In our tests on crystals of molecules, so narrow a gap in r²SCAN+rVV10 was typically 25 to 40% narrower than HSE06's, which may itself be too narrow."]}, "run_times": {"this_property": ["r²SCAN+rVV10 single point with electric field gradients (60 atoms, 75 k-points): 20 s on 16 vCPUs (AMD EPYC).", "r²SCAN+rVV10 single point (60 atoms, 75 k-points): 35 s on 16 vCPUs (AMD EPYC).", "Together these used 15 vCPU-minutes."]}}